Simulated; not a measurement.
{"subject": "A step of wet etching: the Si–O bond of Si(CH₃)₂(OH)–OSi(OH)₃, attacked in water by F⁻, with 3 further water molecules", "context": "The cluster is a free molecule that stands for one site of a low-k organosilicate, with no lattice to hold it. The etchant is met in ammonium fluoride and buffered HF. Clusters and etchants are crossed systematically, so this needn't be a workable etch, and one step's rate isn't a film's etch rate.", "cluster_smiles": "C[Si:1](C)(O)[O:2][Si](O)(O)O", "etchant_smiles": "[F-:3]", "numbered_atoms": "1 is the centre, 2 leaves it, and 3 or an atom like it attacks. Protons on N, O, S and halogens are free to move, so the names are of the starting forms.", "total_charge": -1, "method": {"search": "A learned potential (OrbMol-v2), with a correction for the solvent that we fitted to DFT, searched at random for the complexes, intermediates and saddles, with protons passing directly or by way of the other molecules. It kept only paths on which the named etchant breaks the named bond, though a water may bind the centre too, and which leave the cluster's other bonds whole. So an attack by another of the molecules, on another bond or on a capping group may be faster. Most of that search ran on a quicker network that we taught to copy the potential, which then refined the lowest. All structures are closed shells, so no path by way of radicals, or of the solid's own electrons and holes, was searched.", "structures_and_vibrations": "B3LYP-D4 in PySCF, in a C-PCM continuum of water with SMD's radii (but at least 2 Å for metals), then converged the lowest candidates, followed each saddle downhill to both its ends by relaxations in short steps, and gave the vibrations, by differences of its forces. Its basis is def2-SVP on H to F, and def2-TZVP on heavier atoms without the main groups' f functions, with diffuse functions on N, chalcogens and halogens. Every structure, vibration and energy here is from DFT or beyond. ", "energies": "Final energies are single points by PySCF, in the def2-TZVPD basis with density fitting, in SMD's continuum of water at 25 °C, with SMD18's radii for Br and I and at least 2 Å for each metal. Elements past Kr have def2's scalar-relativistic core potentials, and there is no other relativity, no spin–orbit coupling and no counterpoise correction. The second continuum is C-PCM, with 1.2 times the van der Waals radii (1.32 Å for H, and at least 2.4 Å for metals) and no surface tensions. The values in a vacuum are on the same structures. There most ions with two or more negative charges don't bind their last electrons, which only the basis holds in. CCSD(T) is a composite estimate of its basis limit in a vacuum, with ωB97M-V's solvation energy added: Hartree–Fock in quadruple zeta, MP2's correlation extrapolated from triple and quadruple zeta (both by PySCF), and Psi4's DLPNO-CCSD(T) less its local MP2 in triple zeta, with its normal cut-offs, but for a tight one on pairs and looser ones on triples. The bases are jun-cc-pV(n+d)Z for H, B to F and Al to Cl, cc-pwCVnZ for the d block, and aug-cc-pwCVnZ less its highest diffuse shell for the heavier p block, with core potentials from Cu on. The d block's outer cores and the heavier p block's d shells are correlated, and other cores are frozen. On 14 small reactions of ours, the local approximation was 0.014 eV (0.6% of their mean size) from canonical CCSD(T) on average, and at most 0.04 eV (3%), and bound every complex a little too weakly.", "charges_and_bond_orders": "Charges, Wiberg's bond orders (both in intrinsic atomic orbitals) and frontier levels are ωB97M-V's in SMD. Atoms are numbered by their lines in that point's own structure, and angles are in degrees.", "free_energies": "A free energy adds to each method's energy the zero-point and thermal terms of a rigid rotor and harmonic oscillator, with Grimme's free-rotor entropy for soft modes, at 1 mol/L. Each state is the lowest arrangement that was found for it, with no symmetry number or entropy of conformers, so values are for one bond. Changes of conformer and of hydrogen bonds, the moves of protons away from an intermediate's centre or within the reactants' and products' complexes, and a metal's uptake of water are all taken to be fast.", "barriers_and_rates": "The barrier is the largest rise in free energy along the path, from the separate reactants, their complex, or any intermediate that is reached before that rise's top. B3LYP-D4, with estimated thermal terms, judges which minima off the path are so reached. But where such a minimum seemed deep enough to raise the barrier, and its way in lay within about 30 kJ/mol of that top, ωB97M-V at 25 °C settles it for all methods. Every method's barrier is along the path that is lowest by ωB97M-V, which needn't be its own lowest. Rates are Eyring's, with no tunnelling or recrossing. The continuum is that of pure water at 25 °C at every temperature, which is a rough stand-in for a hot or concentrated bath, and its own entropy is counted in the energy. Bringing molecules together costs a gas's entropy here, so a barrier from the separate reactants probably grows too fast with temperature, by roughly 15 kJ/mol in 100 K, and these rates give no reliable activation energy."}, "known_errors": "These calculations missed their check against measurements, in every method. On 31 measured rates of molecules in water, ωB97M-V's barriers are 13 kJ/mol (17%) off on average, which is over a hundredfold in rate. It orders 49 of 53 clearly different pairs of molecules' rates rightly, but its differences are about as far off as the measured ones are large. Against 19 etch rates of Si, Ge and their compounds, each taken as one site's barrier, it's 27 kJ/mol (30%) off, and orders only 16 of 21 clear pairs rightly, so it doesn't predict selectivities. Its 22 activation energies are 30 kJ/mol (51%) too low on average. No molecule tested an oxidation, fluoride's attack on Si, or any bond of Si or Ge but Si–O, and nothing tested HfO₂, ZrO₂, a low-k film or any III–V compound but AlN. For Si–O bonds, ωB97M-V's barriers are 13 kJ/mol (19%) too high on average for four methylsiloxanes with H₃O⁺ and OH⁻, but 30 (30%) too low against six etch rates of silica. In our own tests, three new searches in place of the one, with an earlier and less thorough way of following them up, moved 102 barriers by 4 kJ/mol (6%) on average, 13 of them by over 10, and by at most 26. Converging and vibrating the structures again in a triple-zeta basis on every atom moved 21 smaller cases' barriers by 1.2 kJ/mol (1.4%) on average, and by at most 4. The forces leave out the grid's response. Adding it, on a finer grid, moved 34 structures' free energies by 0.3 kJ/mol on average (0.4% of a typical barrier), and by at most 3.", "separate_reactants": {"about": "The zero of every level is the cluster alone at 1 mol/L, and the etchant together with its waters at 1 mol/L, each in the continuum.", "cluster": {"centre": "Si2", "centre's_charge": 1.74, "centre's_neighbours": [{"atoms": "Si2–O5", "group": "O(Si), which leaves", "length_ang": 1.662, "bond_order": 0.69, "charge": -1.02, "hydrogen_bonds_accepted": 0}, {"atoms": "Si2–C1", "group": "CH₃", "length_ang": 1.854, "bond_order": 0.81, "charge": -0.94, "angle_from_the_leaving_atom": 108}, {"atoms": "Si2–C3", "group": "CH₃", "length_ang": 1.847, "bond_order": 0.83, "charge": -0.92, "angle_from_the_leaving_atom": 108}, {"atoms": "Si2–O4", "group": "OH", "length_ang": 1.663, "bond_order": 0.75, "charge": -0.91, "hydrogen_bonds_accepted": 0, "angle_from_the_leaving_atom": 109}], "highest_filled_eV": -10.476, "lowest_empty_eV": 0.601}, "etchant_with_its_waters": {"molecules": "F⁻ + 3 H₂O", "highest_filled_eV": -11.043, "imaginary_modes_counted_as_real_per_cm": ["44i"]}}, "mechanism": "associative: the centre takes a new group, and the bond breaks afterwards", "lowest_path_found": [{"point": "the reactants' complex", "molecules": "Si₂C₂H₁₀O₅ + F⁻ + 3 H₂O", "free_energy_at_25_C_kJ_per_mol": {"ωB97M-V": 5.5, "PBE0-D3(BJ)": -2.8, "r²SCAN-D4": -7.2, "LC-ωPBE-D3(BJ)": 9.4, "ωB97M-V in C-PCM": -4.3}, "energy_without_thermal_terms_by_ωB97M-V_kJ_per_mol": -76.1, "centre": "Si2", "centre's_charge": 1.72, "centre's_neighbours": [{"atoms": "Si2–O5", "group": "O(Si), which leaves", "length_ang": 1.656, "bond_order": 0.71, "charge": -1.02, "hydrogen_bonds_accepted": 0}, {"atoms": "Si2–C1", "group": "CH₃", "length_ang": 1.853, "bond_order": 0.82, "charge": -0.93, "angle_from_the_leaving_atom": 110}, {"atoms": "Si2–C3", "group": "CH₃", "length_ang": 1.854, "bond_order": 0.81, "charge": -0.92, "angle_from_the_leaving_atom": 107}, {"atoms": "Si2–O4", "group": "OH", "length_ang": 1.662, "bond_order": 0.75, "charge": -0.91, "hydrogen_bonds_accepted": 1, "angle_from_the_leaving_atom": 108}]}, {"point": "held point 1", "what": "No clearly lower saddle was found for this part, in which Si2–F10 forms. So B3LYP-D4 held that bond at a series of lengths, and relaxed each structure from its neighbour, starting from an arrangement that the learned potential had searched for. This is that scan's highest point.", "scan's_lengths_ang": [1.86, 1.88, 2.03, 2.2, 2.36, 2.52], "scan's_B3LYP-D4_energies_above_a_minimum_with_the_bond_whole_kJ_per_mol": [5.1, 4.3, 1.2, -1.0, -4.6, -9.2], "free_energy_at_25_C_kJ_per_mol": {"ωB97M-V": 51.4, "PBE0-D3(BJ)": 56.1, "r²SCAN-D4": 45.8, "LC-ωPBE-D3(BJ)": 63.3, "ωB97M-V in C-PCM": 44.8}, "energy_without_thermal_terms_by_ωB97M-V_kJ_per_mol": -31.4, "note": "By ωB97M-V, with the thermal terms, it lies under a neighbouring minimum, and so is no barrier from that side.", "centre": "Si2", "centre's_charge": 1.7, "centre's_neighbours": [{"atoms": "Si2–O5", "group": "O(Si), which leaves", "length_ang": 1.684, "bond_order": 0.67, "charge": -1.01, "hydrogen_bonds_accepted": 0}, {"atoms": "Si2–C1", "group": "CH₃", "length_ang": 1.881, "bond_order": 0.8, "charge": -0.9, "angle_from_the_leaving_atom": 118}, {"atoms": "Si2–C3", "group": "CH₃", "length_ang": 1.883, "bond_order": 0.79, "charge": -0.91, "angle_from_the_leaving_atom": 120}, {"atoms": "Si2–O4", "group": "OH", "length_ang": 1.814, "bond_order": 0.51, "charge": -0.91, "hydrogen_bonds_accepted": 1, "angle_from_the_leaving_atom": 88}, {"atoms": "Si2–F10", "group": "F", "length_ang": 1.863, "bond_order": 0.36, "charge": -0.62, "hydrogen_bonds_accepted": 2, "angle_from_the_leaving_atom": 86}]}, {"point": "intermediate 1", "what": "an adduct", "molecules": "Si₂C₂H₁₀O₅F⁻ + 3 H₂O", "free_energy_at_25_C_kJ_per_mol": {"ωB97M-V": 52.8, "PBE0-D3(BJ)": 55.2, "r²SCAN-D4": 45.7, "LC-ωPBE-D3(BJ)": 63.4, "ωB97M-V in C-PCM": 42.7}, "energy_without_thermal_terms_by_ωB97M-V_kJ_per_mol": -31.8, "centre": "Si2", "centre's_charge": 1.7, "centre's_neighbours": [{"atoms": "Si2–O5", "group": "O(Si), which leaves", "length_ang": 1.678, "bond_order": 0.68, "charge": -1.01, "hydrogen_bonds_accepted": 0}, {"atoms": "Si2–C1", "group": "CH₃", "length_ang": 1.881, "bond_order": 0.79, "charge": -0.91, "angle_from_the_leaving_atom": 120}, {"atoms": "Si2–C3", "group": "CH₃", "length_ang": 1.879, "bond_order": 0.8, "charge": -0.9, "angle_from_the_leaving_atom": 118}, {"atoms": "Si2–O4", "group": "OH", "length_ang": 1.859, "bond_order": 0.46, "charge": -0.86, "hydrogen_bonds_accepted": 2, "angle_from_the_leaving_atom": 87}, {"atoms": "Si2–F10", "group": "F", "length_ang": 1.848, "bond_order": 0.39, "charge": -0.65, "hydrogen_bonds_accepted": 1, "angle_from_the_leaving_atom": 87}]}, {"point": "saddle 1", "what": "Between the two ends of its descents, Si2–O5 breaks.", "unstable_mode_per_cm": "103i", "that_mode_mostly_changes": ["Si2–O5"], "free_energy_at_25_C_kJ_per_mol": {"ωB97M-V": 70.0, "PBE0-D3(BJ)": 76.2, "r²SCAN-D4": 65.8, "LC-ωPBE-D3(BJ)": 83.4, "ωB97M-V in C-PCM": 67.3}, "energy_without_thermal_terms_by_ωB97M-V_kJ_per_mol": -16.2, "centre": "Si2", "centre's_charge": 1.73, "centre's_neighbours": [{"atoms": "Si2–O5", "group": "O(Si), which leaves", "length_ang": 2.283, "bond_order": 0.22, "charge": -1.04, "hydrogen_bonds_accepted": 2}, {"atoms": "Si2–C1", "group": "CH₃", "length_ang": 1.868, "bond_order": 0.8, "charge": -0.91, "angle_from_the_leaving_atom": 85}, {"atoms": "Si2–C3", "group": "CH₃", "length_ang": 1.868, "bond_order": 0.8, "charge": -0.91, "angle_from_the_leaving_atom": 86}, {"atoms": "Si2–O4", "group": "OH", "length_ang": 1.672, "bond_order": 0.75, "charge": -0.92, "hydrogen_bonds_accepted": 0, "angle_from_the_leaving_atom": 84}, {"atoms": "Si2–F10", "group": "F", "length_ang": 1.705, "bond_order": 0.51, "charge": -0.65, "hydrogen_bonds_accepted": 0, "angle_from_the_leaving_atom": 175}]}, {"point": "the products' complex", "molecules": "SiC₂H₆OF⁻ + SiH₄O₄ + 3 H₂O", "free_energy_at_25_C_kJ_per_mol": {"ωB97M-V": 32.5, "PBE0-D3(BJ)": 25.6, "r²SCAN-D4": 17.1, "LC-ωPBE-D3(BJ)": 41.7, "ωB97M-V in C-PCM": 23.4}, "energy_without_thermal_terms_by_ωB97M-V_kJ_per_mol": -44.7, "centre": "Si2", "centre's_charge": 1.76, "centre's_neighbours": [{"atoms": "Si2–O5", "group": "OH(Si), which leaves", "length_ang": 4.862, "bond_order": 0, "charge": -0.95, "hydrogen_bonds_accepted": 0}, {"atoms": "Si2–C1", "group": "CH₃", "length_ang": 1.861, "bond_order": 0.79, "charge": -0.94}, {"atoms": "Si2–C3", "group": "CH₃", "length_ang": 1.861, "bond_order": 0.79, "charge": -0.94}, {"atoms": "Si2–O4", "group": "O", "length_ang": 1.606, "bond_order": 0.91, "charge": -1.02, "hydrogen_bonds_accepted": 3}, {"atoms": "Si2–F10", "group": "F", "length_ang": 1.658, "bond_order": 0.58, "charge": -0.61, "hydrogen_bonds_accepted": 0}]}], "barrier": {"at_25_C_kJ_per_mol": {"ωB97M-V": 70.0, "PBE0-D3(BJ)": 79.0, "r²SCAN-D4": 73.0, "LC-ωPBE-D3(BJ)": 83.4, "ωB97M-V in C-PCM": 71.6}, "range_over_the_methods_kJ_per_mol": 13.4, "that_range_as_percent_of_ωB97M-V's_barrier": 19, "by_ωB97M-V_it_runs": "from the separate reactants to saddle 1", "its_parts_by_ωB97M-V_kJ_per_mol": {"energy_in_a_vacuum": -99.8, "the_continuum": 83.6, "zero_point_energy": 20.5, "thermal_enthalpy": -7.5, "minus_T_times_entropy": 73.3}, "the_same_rise_by_the_structures'_B3LYP-D4_kJ_per_mol": 84.0}, "rates": [{"celsius": 25, "barrier_by_ωB97M-V_kJ_per_mol": 70.0, "log10_of_the_rate_per_second_with_1_mol_per_L_of_etchant": {"ωB97M-V": 0.5, "PBE0-D3(BJ)": -1.1, "r²SCAN-D4": 0.0, "LC-ωPBE-D3(BJ)": -1.8, "ωB97M-V in C-PCM": 0.2}, "log10_of_the_dilute_rate_constant_from_the_separate_reactants_by_ωB97M-V_L_per_mol_s": 0.5}, {"celsius": 80, "barrier_by_ωB97M-V_kJ_per_mol": 82.8, "log10_of_the_rate_per_second_with_1_mol_per_L_of_etchant": {"ωB97M-V": 0.6, "PBE0-D3(BJ)": -0.3, "r²SCAN-D4": 1.3, "LC-ωPBE-D3(BJ)": -1.4, "ωB97M-V in C-PCM": 1.0}}], "net_reaction": {"about": "That bond's reaction with the neutral reagent, between separate molecules in the continuum with no explicit water, each at 1 mol/L but for water, which is pure. Against eight measured equilibria, ωB97M-V's net reactions are 28 kJ/mol (109%) too favourable for the four in which HF replaces a borate's OH, and 6 (47%) off on average for the rest. Against the NBS tables (Wagman et al., J. Phys. Chem. Ref. Data 11, Suppl. 2, 1982), ωB97M-V in SMD hydrates a lone HF 14 kJ/mol (43%) too weakly, and a water 4 kJ/mol (16%) too strongly, which by itself makes the side with HF too high.", "smiles": "C[Si](C)(O)O[Si](O)(O)O + F >> C[Si](C)(O)F + O[Si](O)(O)O", "free_energy_at_25_C_kJ_per_mol": {"ωB97M-V": -39.1, "PBE0-D3(BJ)": -37.1, "r²SCAN-D4": -41.9, "LC-ωPBE-D3(BJ)": -35.7, "CCSD(T)": -37.4, "ωB97M-V in C-PCM": -36.4}, "energy_without_thermal_terms_by_ωB97M-V_kJ_per_mol": -28.6}, "other_saddles_or_held_points": {"about": "These are the structures' own B3LYP-D4 energies, with no thermal terms, above the reactants' complex. None is on the paths above.", "list": [{"between": ["the reactants' complex", "the products' complex"], "is_a_saddle": true, "energy_kJ_per_mol": 116.7, "changing_bonds_ang": ["Si–O 2.18"]}]}, "starts_in_the_search": 30967, "series": ["Si–OSi(OH)₃, with OH or CH₃ on the centre, in which what changes is the number of CH₃ groups on the centre", "Si(CH₃)₂(OH)–OSi(OH)₃ with each etchant"], "structures_ang": {"the separate cluster": ["C -1.664 -0.910 -0.909", "Si -0.619 0.606 -0.690", "C -1.565 2.160 -0.373", "O 0.305 0.890 -2.043", "O 0.395 0.354 0.603", "Si 1.507 -0.629 1.241", "O 2.717 0.199 1.962", "O 0.925 -1.511 2.490", "O 2.026 -1.560 -0.007", "H -2.238 -1.118 0.008", "H -1.037 -1.790 -1.127", "H -2.376 -0.781 -1.740", "H -0.884 3.019 -0.255", "H -2.253 2.375 -1.207", "H -2.163 2.066 0.548", "H 0.799 0.147 -2.421", "H 3.251 0.804 1.426", "H 0.165 -2.091 2.334", "H 2.707 -2.229 0.160"], "the reactants' complex": ["C 0.538 0.912 2.826", "Si -0.591 0.136 1.578", "C -2.163 -0.535 2.295", "O -0.913 1.304 0.440", "O 0.176 -1.125 0.827", "Si 1.456 -1.623 -0.052", "O 2.533 -0.402 -0.208", "O 0.959 -2.258 -1.461", "O 2.223 -2.874 0.686", "F -0.546 -0.872 -2.942", "O -2.349 0.419 -1.635", "O 0.901 1.200 -3.513", "O 1.438 1.941 -0.929", "H 0.839 0.173 3.586", "H 0.038 1.748 3.341", "H 1.449 1.299 2.343", "H -1.951 -1.336 3.021", "H -2.808 -0.951 1.504", "H -2.725 0.259 2.814", "H -1.682 -0.124 -2.149", "H 2.182 0.494 -0.474", "H 0.348 -1.711 -2.052", "H 2.684 -2.694 1.518", "H -3.024 -0.211 -1.343", "H -1.493 1.015 -0.321", "H 0.324 0.402 -3.343", "H 0.347 1.815 -4.016", "H 1.230 1.753 -1.878", "H 0.578 1.844 -0.461"], "held point 1": ["C 1.255 2.056 -1.598", "Si 0.921 0.667 -0.375", "C 2.129 -0.761 -0.164", "O 1.533 1.574 1.072", "O -0.585 0.615 0.376", "Si -1.653 -0.262 1.204", "O -3.133 -0.102 0.509", "O -1.813 0.266 2.745", "O -1.194 -1.840 1.286", "F 0.103 -0.261 -1.768", "O -2.531 0.185 -2.154", "O -0.542 -2.789 -1.196", "O 0.714 0.893 3.489", "H 2.060 2.727 -1.262", "H 1.506 1.677 -2.601", "H 0.340 2.667 -1.701", "H 3.139 -0.380 0.058", "H 2.192 -1.428 -1.037", "H 1.821 -1.367 0.705", "H 2.467 1.813 1.007", "H -3.080 -0.012 -0.475", "H -0.936 0.497 3.154", "H -0.979 -2.275 0.424", "H -1.559 0.044 -2.071", "H -2.838 -0.518 -2.746", "H -0.284 -1.895 -1.522", "H -1.336 -3.022 -1.700", "H 1.076 1.129 2.579", "H 1.207 0.105 3.762"], "intermediate 1": ["C -1.271 -1.947 0.489", "Si 0.373 -1.160 0.029", "C 2.010 -2.036 0.322", "O 0.486 -0.234 1.637", "O 0.397 0.329 -0.745", "Si -0.331 1.716 -1.119", "O 0.589 2.972 -0.596", "O -1.846 1.783 -0.483", "O -0.480 1.892 -2.739", "F 0.264 -1.912 -1.656", "O 1.900 2.028 1.592", "O -0.718 -0.620 -3.735", "O -1.687 1.208 2.168", "H -1.298 -2.228 1.554", "H -2.077 -1.209 0.333", "H -1.509 -2.834 -0.117", "H 2.833 -1.325 0.134", "H 2.159 -2.907 -0.334", "H 2.106 -2.364 1.369", "H 0.656 -0.815 2.392", "H 1.108 2.758 0.223", "H -1.893 1.632 0.496", "H -0.618 1.031 -3.213", "H 1.707 2.491 2.420", "H 1.410 1.157 1.658", "H -0.376 -1.126 -2.952", "H -1.633 -0.915 -3.848", "H -1.398 1.979 2.679", "H -0.861 0.654 2.040"], "saddle 1": ["C -2.504 0.689 0.721", "Si -1.560 -0.905 0.965", "C -0.234 -0.987 2.278", "O -1.592 -2.071 -0.232", "O 0.037 0.061 -0.348", "Si -0.011 0.335 -1.919", "O -0.305 -1.153 -2.609", "O 1.370 0.995 -2.512", "O -1.170 1.383 -2.461", "F -2.754 -1.730 1.860", "O 2.281 -1.412 0.054", "O 1.196 2.143 0.877", "O 3.348 1.092 -0.587", "H -3.033 0.677 -0.246", "H -1.842 1.566 0.729", "H -3.263 0.809 1.511", "H 0.250 -1.977 2.255", "H 0.546 -0.224 2.166", "H -0.697 -0.872 3.271", "H -1.090 -1.892 -1.048", "H -0.615 -1.197 -3.525", "H 2.143 1.039 -1.895", "H -2.093 1.143 -2.295", "H 2.331 -1.694 0.979", "H 1.413 -0.928 -0.022", "H 0.704 1.361 0.493", "H 1.198 1.998 1.834", "H 2.754 1.593 0.017", "H 3.195 0.160 -0.312"], "the products' complex": ["C 2.971 0.170 -1.448", "Si 2.223 0.185 0.256", "C 2.653 -1.335 1.239", "O 0.647 0.496 0.239", "O -2.061 -1.612 -1.180", "Si -2.411 -1.399 0.412", "O -3.177 -2.739 0.967", "O -3.523 -0.215 0.620", "O -1.052 -1.147 1.275", "F 2.985 1.429 1.043", "O -2.612 2.095 -0.469", "O -0.734 0.625 -1.961", "O -0.543 2.599 1.293", "H 2.539 -0.652 -2.044", "H 4.063 0.025 -1.411", "H 2.765 1.115 -1.977", "H 3.743 -1.487 1.290", "H 2.205 -2.229 0.772", "H 2.264 -1.261 2.268", "H -1.567 -0.868 -1.611", "H -2.667 -3.558 1.039", "H -3.271 0.671 0.244", "H -0.354 -0.514 0.886", "H -1.948 2.371 0.211", "H -2.049 1.711 -1.176", "H -0.100 0.617 -1.170", "H -0.190 0.732 -2.754", "H -0.762 2.367 2.208", "H -0.035 1.807 0.938"]}, "run_times": ["search by a learned potential (OrbMol-v2) plus a model of solvation, 3 runs (29 atoms): 704 to 892 s each on 32 vCPUs (AMD EPYC).", "convergence of saddles, with the descents to their ends, by B3LYP-D4 in C-PCM water, in PySCF, 8 runs (29 atoms): 663 to 1,668 s each on 8 vCPUs (AMD EPYC, Intel Xeon).", "relaxation of the lowest candidates by B3LYP-D4 in C-PCM water, in PySCF, 6 runs (19 to 29 atoms): 268 to 686 s each on 8 vCPUs (AMD EPYC, Intel Xeon).", "vibrations by B3LYP-D4 in C-PCM water, in PySCF, 6 runs (29 atoms): 536 to 851 s each on 32 vCPUs (AMD EPYC, Intel Xeon).", "def2-TZVPD single points in PySCF, in four functionals in SMD water, and in ωB97M-V also in C-PCM and a vacuum, 8 runs (29 atoms): 461 to 794 s each on 8 vCPUs (AMD EPYC, Intel Xeon).", "search by a learned potential (OrbMol-v2) plus a model of solvation, 5 runs (10 to 29 atoms): 17 to 969 s each on 16 vCPUs (AMD EPYC, Intel Xeon).", "relaxed scan of a bond by B3LYP-D4 in C-PCM water, in PySCF (29 atoms): 332 s on 8 vCPUs (AMD EPYC).", "vibrations by B3LYP-D4 in C-PCM water, in PySCF (19 atoms): 309 s on 16 vCPUs (Intel Xeon).", "relaxation of the lowest candidates by B3LYP-D4 in C-PCM water, in PySCF, 4 runs (2 to 12 atoms): 12 to 149 s each on 4 vCPUs (AMD EPYC, Intel Xeon).", "vibrations by B3LYP-D4 in C-PCM water, in PySCF, 4 runs (2 to 12 atoms): 7 to 175 s each on 4 vCPUs (AMD EPYC, Intel Xeon).", "search by a learned potential (OrbMol-v2) plus a model of solvation, 2 runs (2 to 9 atoms): 11 to 208 s each on 4 vCPUs (AMD EPYC).", "def2-TZVPD single points in PySCF, in four functionals in SMD water, and in ωB97M-V also in C-PCM and a vacuum, 5 runs (2 to 19 atoms): 11 to 673 s each on 4 vCPUs (AMD EPYC, Intel Xeon)."]}